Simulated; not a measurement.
{"formula": "RbTlBeCl4", "space_group": "P2_1/m", "property": "relaxed structure and formation energy", "method": {"name": "r²SCAN+rVV10", "program": "our DFT code"}, "notes": ["The values with spin–orbit coupling rest on a further run, with no atom moved. All the others leave it out. In our tests on six compounds, our DFT code and VASP differed by 0.01 eV per atom on average in the coupling's effect on the formation energy.", "The hull is built from a list of measured and predicted phases of these elements, in the same method. Most of those were relaxed by a learned potential and then loosely by DFT, which in a few left the potential's cell as it was.", "Without spin–orbit coupling, which lowers free atoms of Tl, Pb, Bi and Po, the cohesive energy is too high.", "A label such as Cl1 counts that element's sites, in the structure's order.", "The formation energy is relative to bcc Rb, hcp Tl, hcp Be and Cl₂ molecules.", "Our list of phases has no other structure of this formula, so none was compared.", "Without spin–orbit coupling, the gap in r²SCAN+rVV10 of a halide of Tl or Pb is typically about 10% too narrow.", "With spin–orbit coupling a gap in r²SCAN+rVV10 is usually too narrow, so it needn't be nearer the real one than the gap without."], "structure": {"cell": {"a": 6.545, "b": 6.73, "c": 8.993, "beta": 109.06}, "sites": [["Rb", "2e", 0.2051, 0.25, 0.0296], ["Tl", "2e", 0.3192, 0.25, 0.5887], ["Be", "2e", 0.8256, 0.25, 0.2323], ["Cl", "2e", 0.6059, 0.25, 0.3463], ["Cl", "2e", 0.6806, 0.25, -0.008], ["Cl", "4f", -0.0197, 0.5083, 0.7069]], "relaxed_in": "r²SCAN+rVV10", "before_relaxation": {"source": "a calculated one from the Alexandria database", "space_group": "P2_1/m", "cell": {"a": 6.908, "b": 6.885, "c": 9.431, "beta": 105.38}, "sites": [["Rb", "2e", 0.22, 0.25, 0.0349], ["Tl", "2e", 0.2688, 0.25, 0.5535], ["Be", "2e", 0.8103, 0.25, 0.228], ["Cl", "2e", 0.597, 0.25, 0.3401], ["Cl", "2e", 0.6932, 0.25, 0.006], ["Cl", "4f", 0.0066, 0.5124, 0.7163]]}}, "values": {"formation_energy_eV_per_atom": -1.798, "energy_above_hull_meV_per_atom": 11, "cohesive_energy_eV_per_atom": 3.56, "band_gap_eV": 5.1, "gap_is_direct": false, "least_direct_gap_eV": 5.22, "density_g_per_cm3": 3.91, "volume_Å3_per_atom": 26.74, "magnetic_order": "none", "formation_energy_with_spin_orbit_eV_per_atom": -1.771, "band_gap_with_spin_orbit_eV": 4.67, "least_direct_gap_with_spin_orbit_eV": 4.72, "dimensions_of_bonding": 3, "is_polar": false, "nearest_neighbours_Å": {"Be–Cl": 2.02, "Rb–Cl": 3.18, "Tl–Cl": 3.19}, "neighbours": {"Rb": "9 Cl at 3.18 to 3.47 Å", "Tl": "8 Cl at 3.19 to 3.63 Å", "Be": "4 Cl (1 at 2.02, 2 at 2.03 and 1 at 2.06 Å) [BeCl₄ tetrahedron]", "Cl1": "1 Be at 2.02 Å, 1 Rb at 3.18 Å and 3 Tl (1 at 3.31 and 2 at 3.42 Å)", "Cl2": "1 Be at 2.06 Å, 4 Rb (1 at 3.24, 1 at 3.34 and 2 at 3.47 Å) and 1 Tl at 3.63 Å", "Cl3": "1 Be at 2.03 Å, 2 Tl at 3.19 and 3.26 Å and 2 Rb at 3.29 and 3.41 Å"}, "shortest_distances_of_other_pairs_Å": {"Rb–Be": 3.53, "Tl–Be": 3.73}, "lowest_mixture_of_other_formulas": [{"formula": "Rb2BeCl4", "space_group": "Pnma", "share_of_atoms": 0.5, "formation_energy_eV_per_atom": -2.14, "structure_is_by_analogy": true}, {"formula": "Tl2BeCl4", "space_group": "P2_1/m", "share_of_atoms": 0.5, "formation_energy_eV_per_atom": -1.476, "structure_is_from": "Alexandria"}], "energy_above_that_mixture_meV_per_atom": 11}, "notes_on_the_results": {"notes": ["DFT reaches this structure both by itself and after a learned potential has taken the relaxation's first steps. No distortion of lower symmetry was looked for, except any that an order of spins or orbitals brings, so the crystal may be unstable against one.", "Through its 8 Cl, Tl shares edges with 4 Tl and 3 Be, and corners with 2 Tl and 2 Be. Through its 4 Cl, Be shares edges with 3 Tl, and corners with 2 Tl. That count leaves out Rb.", "No moments survive from a start with parallel spins.", "The band gap is indirect, from the zone-boundary point k = (0, 0.5, 0.5) to the zone-boundary point k = (0, 0, 0.5). The least direct gap lies at a point near k = (0, 0.38, 0.5). Here k is in the reciprocal axes of the conventional cell."], "on_the_method": {"known_error": "On compounds with a large volume per atom in our tests, it missed measured formation enthalpies by 0.06 eV per atom and volumes by 1.7% on average. Its competing phases and elements may have used any of our builds. Put on one zero, their energies agreed within 0.13 meV per atom in nine of ten, but about one magnetic run in fifty ended in another state."}}, "run_times": {"relaxation_and_ground_state": ["The learned potential PET-MAD, first guess at the structure, which DFT may not use (14 atoms): 14 s on 4 vCPUs (Intel Xeon).", "Our DFT code, r²SCAN+rVV10 single point, 3 runs (14 atoms): from 8 s (3×3×3 k-mesh) to 23 s (24 k-points, spin-polarised) on 4 vCPUs (Intel Xeon), summing to 54 s.", "Our DFT code, r²SCAN+rVV10 relaxation, 4 runs (14 atoms): from 4 s (3×3×3 k-mesh, 2 steps) to 7 s (18 k-points, 6 steps) on 16 vCPUs (AMD EPYC), summing to 23 s.", "Our DFT code, r²SCAN+rVV10 single point with band energies, 3 runs (14 atoms, 24 k-points): from 5 s to 10 s (both of those: bands at 44 k-points) on 16 vCPUs, summing to 25 s.", "Our DFT code, r²SCAN+rVV10+SOC single point with band energies, 2 runs (14 atoms, 3×3×3 k-mesh): 6 s (bands at 14 k-points) and 9 s (with a search for the band edges over many further k-points) on 16 vCPUs (AMD EPYC).", "Together these used 21 vCPU-minutes."]}}